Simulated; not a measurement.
{"series": "desorption of a radical, as the crystal changes (reaction: CH₃* → CH₃(g); face: (001)-β2(2×4); cover of the other sites: none; site: a threefold atom at the trench's edge and the dimer atom that it bears; other atom's group: nothing)", "what_changes": "the crystal", "about": "These values are gathered from the members' own records, and the series may have further members that aren't given here. A pair of members is compared in the methods that have both. The methods disagree on it if two put it in opposite orders, each by more than any stated margin, and it's otherwise too close to tell if one is within that margin. Signs are counted likewise. A percentage is null where the mean size is within the margin. Agreement between methods doesn't show that they're right.", "quantities": [{"quantity": "the desorption energy, in eV", "methods_and_checks": ["Plane-wave PAW DFT on slabs in the DFT code, with no zero-point terms. A learned potential proposed the structures, r²SCAN+rVV10 converged them, and any other method is a single point on those. Too few measurements were found to check this sort of step. Against the measured barrier to methyl's desorption from GaAs(001), whose face and coverage needn't be ours, r²SCAN+rVV10 was 0.37 eV too low (19% of its size). On the same structures the error was 0.26 eV (13%) in HSE06-D3(BJ), 0.36 eV (18%) in rev-vdW-DF2, 0.74 eV (38%) in RPBE. RPBE has no dispersion term, so can put a state that dispersion binds, as it does a large adsorbed molecule, far too high. The methods' agreement is therefore also counted without it."], "members": [{"member": "GaAs, at a surface Ga atom at the trench's edge", "r²SCAN+rVV10": 1.58, "HSE06-D3(BJ)": 1.69, "rev-vdW-DF2": 1.6, "RPBE": 1.21}, {"member": "InAs, at a surface In atom at the trench's edge", "r²SCAN+rVV10": 1.26, "HSE06-D3(BJ)": 1.38, "rev-vdW-DF2": 1.29, "RPBE": 0.96}], "agreement": {"margin": 0.03, "all methods but RPBE": {"on_each_member's_sign": {"agree": 2, "disagree": 0}, "on_each_pair's_order": {"agree": 1, "disagree": 0}}, "all methods": {"on_each_member's_sign": {"agree": 2, "disagree": 0}, "on_each_pair's_order": {"agree": 1, "disagree": 0}}, "HSE06-D3(BJ) against r²SCAN+rVV10": {"on_each_member's_sign": {"agree": 2, "disagree": 0}, "on_each_pair's_order": {"agree": 1, "disagree": 0}, "mean_difference": 0.115, "mean_absolute_difference_as_percent_of_the_mean_size": 8.1, "mean_absolute_difference_in_changes_between_members_as_percent_of_their_mean_size": 3.1}, "rev-vdW-DF2 against r²SCAN+rVV10": {"on_each_member's_sign": {"agree": 2, "disagree": 0}, "on_each_pair's_order": {"agree": 1, "disagree": 0}, "mean_difference": 0.025, "mean_absolute_difference_as_percent_of_the_mean_size": 1.8, "mean_absolute_difference_in_changes_between_members_as_percent_of_their_mean_size": 3.1}, "RPBE against r²SCAN+rVV10": {"on_each_member's_sign": {"agree": 2, "disagree": 0}, "on_each_pair's_order": {"agree": 1, "disagree": 0}, "mean_difference": -0.335, "mean_absolute_difference_as_percent_of_the_mean_size": 23.6, "mean_absolute_difference_in_changes_between_members_as_percent_of_their_mean_size": 21.9}}}]}